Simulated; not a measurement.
{"material": "amorphous Sb₃₉Te₆₁", "family": "selector and phase-change alloys", "design": {"base": "Sb", "second": "Te", "second_percent": 61, "third": null, "third_percent": 0, "fourth": null, "fourth_percent": 0}, "nominal_atomic_percent": {"Sb": 39.0, "Te": 61.0}, "method": "A learned potential (a NEP) cooled 6 melts of about 100 atoms (starting temperature 1200 K) at 2.1 to 6.3 K/ps, under 0.3 GPa, and another, PET-MAD, annealed them. r²SCAN+rVV10 then relaxed each glass's atoms and volume at 0 K. The melts were cooled under a load, which was chosen to bring six trial glasses near their measured densities. So fast a quench leaves more disorder than a real glass has, and the composition may really crystallise or unmix. The cells were relaxed in r²SCAN+rVV10 at one k-point, without spin, first by VASP and then more tightly by our DFT code, which moved a cell's atoms by up to 0.76 Å. The density, the neighbours, the spectrum and HSE06's levels are our DFT code's, of the cells as it left them. The moduli, the formation energy and any dielectric constant are VASP's, of the cells as VASP had left them. A cell counts as relaxed if no force is over 0.15 eV/Å. A learned potential proposes how the ions follow a strain or a field, and directions in which it slides are pinned. That can leave one cell's modulus a fifth too high. The moduli are Voigt's averages, an upper bound. Neighbours are counted within 0.4 Å of the sum of their covalent radii but not across four-membered rings, and their means are over the atoms. The mean bond length averages each kind of bond's median. The formation energy is from the elements' crystals and molecules, whose runs had their own cutoff and k-meshes, with no correction. The electrons' responses are plain r²SCAN's. The spectrum is our DFT code's, of independent electrons on a 2×2×2 mesh, with the empty bands raised by HSE06's shift. Tauc's line is fitted where α is 100,000 to 400,000 per cm. The index is at 1550 nm, from that spectrum alone. The index leaves out the defects' absorption, below the Tauc gap or under 0.25 eV in r²SCAN. From that cut up to the foot of the range of Tauc's fit, or to 0.2 eV above the cut if that is higher, ε₂ is capped by a curve of Tauc's form, (1 − cut/E)², which is scaled to meet the spectrum there, so that ε₂ falls to zero with no step. That shape is a choice. The index's standard error holds the cut and the cap still. A nearly gapless cell's index can be a fifth from the others'. The gap between a cell's HSE06 levels is left out where its gap at Γ in r²SCAN+rVV10 is under 0.25 eV, as such a cell may have a lower state with spin.", "check_against_measurements": {"summary": "Against measurements on chalcogenide films and glasses, this method's mean error, and its root-mean-square error in a change, were: density 3% low and 4% (32 cases, and 1 with no value); Young's modulus 14% low and 20% (32 cases); index 7% high and 11% (18 cases); dielectric constant κ 4% high and 24% (8 cases, and 2 with no value); Tauc gap 22% low and 29% (27 cases). Over amorphous materials of all sorts, they were 1% high and 2% for 50 bond lengths, and 1% high and 13% for 53 coordination numbers. Between like materials the Tauc gap did no better than predicting no change. There were too few cases to judge dielectric constant κ. No formation energy or thermal conductivity was compared. The check didn't have the cap on the spectrum, or our DFT code's relaxation, spectra and levels, so the errors with those are untested.", "properties": {"density": {"bar": "met", "least_change_taken_as_resolved": "10%"}, "Young's modulus": {"bar": "missed, with an error in a change of 20%, against a bar of 13% and 44% for predicting no change", "least_change_taken_as_resolved": "22%"}, "refractive index": {"bar": "missed, with an error in a change of 11%, against a bar of 3.5% and 22% for predicting no change", "least_change_taken_as_resolved": "13%"}, "mean bond length": {"bar": "missed, with an error in a change of 2.7% among films, against a bar of 2% and 22% for predicting no change", "least_change_taken_as_resolved": "4%"}, "mean coordination number": {"bar": "missed, with an error in a change of 13% (15% among films), against a bar of 10% and 69% for predicting no change", "least_change_taken_as_resolved": "17%"}}, "failed": {"Tauc gap, between like materials": "an error in a change of 29%, against a bar of 9% and 24% for predicting no change"}}, "density_g_per_cm3": {"mean": 5.844, "standard_error": 0.023, "cells": 6}, "youngs_modulus_gpa": null, "refractive_index": {"mean": 4.974, "standard_error": 0.137, "cells": 6}, "tauc_gap_ev": {"mean": 0.679, "standard_error": 0.048, "cells": 6}, "mean_coordination": {"mean": 2.627, "standard_error": 0.041, "cells": 6}, "mean_bond_length_angstrom": {"mean": 2.881, "standard_error": 0.005, "cells": 6}, "formation_energy_ev_per_atom": {"mean": 0.007, "standard_error": 0.003, "cells": 6}, "reuss_lower_bound_on_youngs_modulus_gpa": null, "neighbours": {"Sb": {"Sb": {"number": 0.239, "median_distance_angstrom": 2.955}, "Te": {"number": 3.056, "median_distance_angstrom": 2.881}}, "Te": {"Sb": {"number": 1.954, "median_distance_angstrom": 2.881}, "Te": {"number": 0.246, "median_distance_angstrom": 2.825}}}, "spectrum": {"note": "Near and below the gap it includes the defect states that so fast a quench leaves. There one cell's transition can dominate, and so coarse a mesh can exaggerate it.", "photon_energy_ev": [0.2, 0.7, 1.2, 1.7, 2.2, 2.7, 3.2, 3.7], "epsilon_2": [0.0, 3.481, 10.946, 19.94, 24.258, 22.436, 18.526, 14.306]}, "each_cells_hse06_gap_between_levels_at_gamma_ev": null, "hse06_shift_of_the_spectrum_ev": 0.252, "each_cells_refractive_index": [5.055, 5.517, 4.948, 4.838, 4.948, 4.492], "notes_on_the_results": {"why_null": "Values of each_cells_hse06_gap_between_levels_at_gamma_ev, youngs_modulus_gpa and reuss_lower_bound_on_youngs_modulus_gpa that aren't known to be sound are left out.", "remarks": ["6 of the 6 melts showed Bragg peaks at first, and ended amorphous only when cooled again, faster.", "Cell 1 gave no response to a field. As VASP had left it, its gap in r²SCAN is under 0.25 eV, which is too narrow for a finite field.", "Cell 2 gave no response to a field. As VASP had left it, its Born charges missed their sum rule by over 0.1 e an atom, as a stalled run's can, and it is left out.", "Cell 3 gave no response to a field. The electrons didn't reach self-consistency.", "Cell 4 gave no response to a field. As VASP had left it, its gap in r²SCAN is under 0.25 eV, which is too narrow for a finite field.", "HSE06's highest filled and lowest empty levels at Γ may be a defect's.", "HSE06's shift is how much further apart it puts the six levels on each side of the gap, on average, than r²SCAN does.", "Tauc's line is fitted to the cells' mean r²SCAN spectrum of independent electrons, raised by HSE06's shift, where α is 100,000 to 400,000 cm⁻¹.", "The cells that have a spectrum have a mean density of 5.844 g/cm³.", "These cells' mean spectrum absorbs at the index's wavelength (α is about 30,000 cm⁻¹, before any cap), so that figure is the real part.", "The index depends on the place and the shape of its cut. With a linear ramp from 0.2 eV below the cut to 0.2 eV above it, in place of the cap, it would be 4.955."]}, "run_times": ["melt and quench on a learned NEP in LAMMPS, and an anneal on PET-MAD-S 1.6, 6 runs (98 to 102 atoms): 1,410 to 1,587 s each on 4 vCPUs (AMD EPYC).", "r²SCAN+rVV10 relaxation in our DFT code, 6 runs (98 to 102 atoms): 72 to 286 s each on 8 vCPUs (AMD EPYC, Intel Xeon).", "r²SCAN optical spectrum and HSE06 levels in our DFT code, 6 runs (98 to 102 atoms): 127 to 173 s each on 16 vCPUs (AMD EPYC)."]}